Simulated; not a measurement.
{"material": "AlN with Ga on 12.5% of the cation sites and Y on 12.5% of the cation sites, stress-free", "series": ["AlN with 6 X on cation sites and 6 Y on cation sites, in a cell of 48 formula units, stress-free: the element X changes", "AlN with n Ga on cation sites and n Y on cation sites, in a cell of 48 formula units, stress-free: the number n changes", "AlN with 6 Ga on cation sites and 6 X on cation sites, in a cell of 48 formula units, stress-free: the element X changes"], "method": "Plane-wave PAW DFT in our DFT code, with static nuclei, in a neutral periodic cell of 48 formula units, Al36Ga6Y6N48. Structures were searched with the learned potential PET-MAD, which also proposed the steps, and relaxed on r²SCAN+rVV10's forces at the k-point (¼, ¼, ¼). Values in r²SCAN, PBEsol and LDA are each relaxed again in that functional, on its own lattice, and HSE06's are single points on the r²SCAN+rVV10 structures. Energies, gaps and charges are taken on four k-points that include Γ, after a search for lower electronic states, which also tries spin in the main method, and in the others if the gap is narrow. A gap is between the last filled and the first empty level there, a defect's included. The smooth cutoff is centred at 570 eV, or 510 eV in HSE06. The cell's size and c/a are free, and it keeps its hexagonal or cubic shape. The cations are in one fixed quasi-random arrangement. Coordinations are Hoppe's effective ones, with their weighted bond lengths. The layered structure is the wurtzite's own cell, relaxed with each column's mean buckling held at zero, so it needn't be a minimum. Rock salt and zinc blende have a quasi-random arrangement of their own. Two cells' levels are lined up by the mean electrostatic potential at their N atoms. There is no vibrational, surface or interface energy.", "known_errors": ["The checks against measurements give mean differences, for r²SCAN+rVV10 unless another method is named. Our marks were set beforehand. A value's is in brackets, and changes between compositions or stresses have to be within 50% of their size, with 80% going the right way.", "The lattice constant a, against AlScN and GaScN films: 0.8% off on 13 values (mark 1%); the changes are 31% off; 9 of 9 go the right way. This met our marks.", "The ratio c/a, against AlScN, AlBN, GaScN and ZnMgO films: 0.9% off on 20 values (mark 1.5%); the changes are 33% off; 12 of 12 go the right way. This met our marks.", "The HSE06 gap, against AlScN, AlBN, AlYN and ZnMgO films: 12% off on 13 values (mark 10%); the changes are 39% off; 7 of 8 go the right way. This missed our marks.", "The dopant's share past which rock salt is lower than wurtzite, against where it first appears in films: 33% off on 4 values (mark 25%). This missed our marks. It's 49% against 35 to 40% in AlScN, 37% against 58% in ZnMgO, and 19% against 30% in AlCrN.", "Other dopants weren't checked, nor the effects of vacancies or strain.", "VASP's r²SCAN+rVV10 differs by 1% on 7 energies (of 339 meV per formula unit on average).", "In undoped crystals, on 33 energies (of 350 meV per formula unit on average), the differences from the RPA are 3% for r²SCAN+rVV10, 5% for r²SCAN, 9% for PBEsol, 6% for LDA and 4% for HSE06.", "A doped cell's stress-free phases are searched twice, the second time harder. So a lower form may remain.", "Another quasi-random arrangement of the dopants changed 36 energies between phases by 5% on average, and 27 meV per formula unit at most."], "energy_over_the_wurtzite_phase_meV_per_formula_unit": {"layered hexagonal (held flat)": {"r²SCAN+rVV10": 243.7, "r²SCAN": 253.0, "PBEsol": 203.5, "LDA": 204.6, "HSE06": 239.9, "methods_agree_on_the_sign": "yes"}, "rock salt": {"r²SCAN+rVV10": 391.2, "r²SCAN": 434.3, "PBEsol": 298.9, "LDA": 293.6, "HSE06": 393.4, "methods_agree_on_the_sign": "yes"}, "zinc blende": {"r²SCAN+rVV10": 46.6, "r²SCAN": 46.8, "PBEsol": 44.1, "LDA": 44.3, "HSE06": 51.7, "methods_agree_on_the_sign": "yes"}}, "lowest_of_these": {"r²SCAN+rVV10": "wurtzite", "r²SCAN": "wurtzite", "PBEsol": "wurtzite", "LDA": "wurtzite", "HSE06": "wurtzite"}, "changes": {"from": "AlN, stress-free", "the layered hexagonal (held flat) phase's energy over the wurtzite phase's, in meV per formula unit": {"r²SCAN+rVV10": 26.3, "r²SCAN": 25.6, "PBEsol": 18.8, "LDA": 23.4, "HSE06": 24.0, "methods_agree_on_the_sign": "yes"}, "the rock salt phase's energy over the wurtzite phase's, in meV per formula unit": {"r²SCAN+rVV10": 90.3, "r²SCAN": 92.1, "PBEsol": 90.2, "LDA": 99.6, "HSE06": 103.0, "methods_agree_on_the_sign": "yes"}, "the zinc blende phase's energy over the wurtzite phase's, in meV per formula unit": {"r²SCAN+rVV10": -1.3, "r²SCAN": -1.5, "PBEsol": -0.4, "LDA": -0.8, "HSE06": -0.6, "methods_agree_on_the_sign": "too close to tell"}, "the wurtzite phase's gap, in eV": {"r²SCAN+rVV10": -1.24, "r²SCAN": -1.24, "PBEsol": -1.06, "LDA": -1.17, "HSE06": -1.18, "methods_agree_on_the_sign": "yes"}, "the wurtzite phase's last filled and first empty levels, in eV": {"HSE06": [0.32, -0.86]}}, "phases": {"wurtzite": {"search": "PET-MAD relaxed 51 starts, of which 51 kept this phase, and r²SCAN+rVV10 refined 2.", "r²SCAN+rVV10": {"a_A": 3.201, "c_A": 5.088, "c_over_a": 1.59, "mean_u": 0.3836, "least_and_most_buckling_of_a_column_A": [0.42, 0.67], "volume_per_cation_site_A3": 22.57, "by_element": {"Al": {"coordination": 4.0, "bond_A": 1.903, "bader_charge_e": 2.49}, "Y": {"coordination": 4.0, "bond_A": 2.187, "bader_charge_e": 1.96}, "Ga": {"coordination": 4.0, "bond_A": 1.967, "bader_charge_e": 1.63}, "N": {"coordination": 3.7, "bond_A": 1.923, "bader_charge_e": -2.32}}}, "r²SCAN": {"a_A": 3.205, "c_A": 5.097}, "PBEsol": {"a_A": 3.207, "c_A": 5.092}, "LDA": {"a_A": 3.181, "c_A": 5.051}, "gap_eV": {"r²SCAN+rVV10": 3.65, "r²SCAN": 3.66, "PBEsol": 3.05, "LDA": 3.25, "HSE06": 4.45}}, "layered hexagonal (held flat)": {"r²SCAN+rVV10": {"a_A": 3.386, "c_A": 4.333, "c_over_a": 1.28, "mean_u": 0.5, "least_and_most_buckling_of_a_column_A": [0.0, 0.0], "volume_per_cation_site_A3": 21.51, "by_element": {"Al": {"coordination": 4.4, "bond_A": 1.955, "bader_charge_e": 2.51}, "Y": {"coordination": 4.8, "bond_A": 2.211, "bader_charge_e": 1.96}, "Ga": {"coordination": 4.5, "bond_A": 2.02, "bader_charge_e": 1.68}, "N": {"coordination": 4.2, "bond_A": 1.978, "bader_charge_e": -2.34}}}, "r²SCAN": {"a_A": 3.39, "c_A": 4.343}, "PBEsol": {"a_A": 3.397, "c_A": 4.322}, "LDA": {"a_A": 3.371, "c_A": 4.282}, "gap_eV": {"r²SCAN+rVV10": 2.86, "r²SCAN": 2.88, "PBEsol": 2.35, "LDA": 2.53, "HSE06": 3.59}, "last_filled_and_first_empty_levels'_shifts_from_the_wurtzite_phase_eV": {"HSE06": [0.99, 0.13]}}, "rock salt": {"search": "PET-MAD relaxed 51 starts, of which 51 kept this phase, and r²SCAN+rVV10 refined 2.", "r²SCAN+rVV10": {"a_A": 4.201, "volume_per_cation_site_A3": 18.53, "by_element": {"Al": {"coordination": 5.7, "bond_A": 2.051, "bader_charge_e": 2.52}, "Y": {"coordination": 5.9, "bond_A": 2.255, "bader_charge_e": 1.99}, "Ga": {"coordination": 5.6, "bond_A": 2.098, "bader_charge_e": 1.71}, "N": {"coordination": 5.6, "bond_A": 2.073, "bader_charge_e": -2.35}}}, "r²SCAN": {"a_A": 4.207}, "PBEsol": {"a_A": 4.205}, "LDA": {"a_A": 4.171}, "gap_eV": {"r²SCAN+rVV10": 3.16, "r²SCAN": 3.2, "PBEsol": 2.61, "LDA": 2.57, "HSE06": 3.9}, "last_filled_and_first_empty_levels'_shifts_from_the_wurtzite_phase_eV": {"HSE06": [0.68, 0.13]}}, "zinc blende": {"search": "PET-MAD relaxed 51 starts, of which 51 kept this phase, and r²SCAN+rVV10 refined 2.", "r²SCAN+rVV10": {"a_A": 4.488, "volume_per_cation_site_A3": 22.6, "by_element": {"Al": {"coordination": 4.0, "bond_A": 1.904, "bader_charge_e": 2.48}, "Y": {"coordination": 4.0, "bond_A": 2.196, "bader_charge_e": 1.96}, "Ga": {"coordination": 4.0, "bond_A": 1.962, "bader_charge_e": 1.6}, "N": {"coordination": 3.7, "bond_A": 1.923, "bader_charge_e": -2.31}}}, "r²SCAN": {"a_A": 4.495}, "PBEsol": {"a_A": 4.495}, "LDA": {"a_A": 4.459}, "gap_eV": {"r²SCAN+rVV10": 3.43, "r²SCAN": 3.47, "PBEsol": 2.88, "LDA": 2.89, "HSE06": 4.15}, "last_filled_and_first_empty_levels'_shifts_from_the_wurtzite_phase_eV": {"HSE06": [-0.07, -0.37]}}}, "r²SCAN+rVV10_structure_of_the_wurtzite_phase": {"cell_A": [[9.602, 0.0, 0.0], [0.0, 11.087, 0.0], [0.0, 0.0, 10.176]], "fractional_positions": {"Al": "0.9988 0.0084 0.9985; 0.1597 0.2488 0.0001; 0.9986 0.1606 0.2494; 0.1649 0.4089 0.2421; 0.9946 0.0017 0.5007; 0.1557 0.2471 0.4975; 0.9990 0.1672 0.7497; 0.1616 0.4139 0.7567; 0.9991 0.4986 0.9938; 0.0055 0.6751 0.2557; 0.1637 0.9267 0.2577; 0.9947 0.4974 0.5052; 0.1632 0.7584 0.5067; 0.9917 0.6631 0.7440; 0.1632 0.9258 0.7457; 0.3289 0.1685 0.2578; 0.5044 0.4017 0.2541; 0.5078 0.2444 0.4972; 0.3351 0.4922 0.9981; 0.5030 0.7576 0.9925; 0.4992 0.9276 0.2508; 0.5007 0.7580 0.5130; 0.5011 0.9213 0.7497; 0.8377 0.2416 0.9946; 0.6719 0.1561 0.2593; 0.6714 0.9963 0.5000; 0.8341 0.2490 0.5064; 0.6745 0.1603 0.7429; 0.8350 0.4144 0.7525; 0.6643 0.5042 0.9911; 0.8330 0.7495 0.9932; 0.8419 0.9189 0.2474; 0.6716 0.4993 0.5132; 0.8331 0.7510 0.5071; 0.6687 0.6702 0.7517; 0.8353 0.9175 0.7492", "Y": "0.1502 0.7553 0.9903; 0.5086 0.2457 0.0004; 0.3332 0.6653 0.2399; 0.3295 0.4943 0.4982; 0.8405 0.4121 0.2433; 0.6691 0.6737 0.2472", "Ga": "0.3291 0.0048 0.0017; 0.3335 0.0023 0.5002; 0.3284 0.1672 0.7454; 0.5026 0.4165 0.7503; 0.3343 0.6676 0.7574; 0.6744 0.9940 0.0005", "N": "0.0024 0.0026 0.1885; 0.1603 0.2445 0.1893; 0.9938 0.1637 0.4390; 0.1376 0.4049 0.4272; 0.9961 0.0037 0.6877; 0.1594 0.2533 0.6857; 0.0005 0.1695 0.9367; 0.1637 0.4137 0.9427; 0.0269 0.5188 0.1782; 0.1526 0.7696 0.2069; 0.9983 0.6657 0.4474; 0.1591 0.9224 0.4461; 0.0011 0.4976 0.6923; 0.1585 0.7549 0.7015; 0.9716 0.6506 0.9240; 0.1605 0.9411 0.9286; 0.3302 0.0064 0.1991; 0.5043 0.2358 0.2184; 0.3292 0.1743 0.4455; 0.5257 0.4066 0.4399; 0.3339 0.9972 0.6908; 0.5064 0.2454 0.6898; 0.3142 0.1677 0.9356; 0.5021 0.4310 0.9352; 0.3377 0.4667 0.1890; 0.4997 0.7788 0.1731; 0.3332 0.6889 0.4589; 0.5058 0.9189 0.4402; 0.3257 0.4972 0.7110; 0.5029 0.7550 0.7003; 0.3472 0.6592 0.9553; 0.4987 0.9215 0.9352; 0.6712 0.9966 0.1960; 0.8319 0.2247 0.1815; 0.6743 0.1606 0.4473; 0.8313 0.4161 0.4620; 0.6691 0.9958 0.6872; 0.8355 0.2499 0.6924; 0.6918 0.1525 0.9252; 0.8317 0.4107 0.9470; 0.6462 0.4895 0.1740; 0.8575 0.7608 0.1786; 0.6642 0.6672 0.4668; 0.8349 0.9129 0.4385; 0.6729 0.5035 0.6998; 0.8329 0.7533 0.6919; 0.6667 0.6721 0.9431; 0.8439 0.9127 0.9370"}}, "run_times": ["one phase's search with PET-MAD, and its r²SCAN+rVV10 relaxations in our DFT code, 6 runs (96 atoms): 83 to 240 s each on 8 vCPUs (AMD EPYC, AMD EPYC 9755, Intel Xeon).", "one route's r²SCAN+rVV10 relaxations and elastic bands in our DFT code, with starts and steps from PET-MAD (96 atoms): 762 s on 8 vCPUs (AMD EPYC 9755).", "r²SCAN+rVV10 single points in our DFT code, with a search for lower electronic states and Bader charges (96 atoms): 731 s on 8 vCPUs (AMD EPYC 9755).", "the phases, bands and saddle relaxed again in r²SCAN, in our DFT code, with steps from PET-MAD (96 atoms): 351 s on 8 vCPUs (AMD EPYC 9755).", "r²SCAN single points in our DFT code, with a search for lower electronic states (96 atoms): 278 s on 8 vCPUs (AMD EPYC 9755).", "the phases, bands and saddle relaxed again in PBEsol, in our DFT code, with steps from PET-MAD (96 atoms): 344 s on 8 vCPUs (AMD EPYC 9755).", "PBEsol single points in our DFT code, with a search for lower electronic states (96 atoms): 103 s on 8 vCPUs (AMD EPYC 9755).", "the phases, bands and saddle relaxed again in LDA, in our DFT code, with steps from PET-MAD (96 atoms): 380 s on 8 vCPUs (AMD EPYC 9755).", "LDA single points in our DFT code, with a search for lower electronic states (96 atoms): 55 s on 8 vCPUs (AMD EPYC 9755).", "HSE06 single points in our DFT code, with a search for lower electronic states (96 atoms): 37 s on one H100."]}